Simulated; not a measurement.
{"formula": "BaZrF6", "space_group": "P2_1/c", "property": "lattice thermal conductivity", "of": {"temperature_K": 300}, "method": {"name": "the phonons' Boltzmann equation with three-phonon, four-phonon and isotope scattering, and wave-like tunnelling between branches, on forces from r²SCAN", "program": "The DFT code, phono3py 4.13 and FourPhonon 1.3, with our own scripts for the force constants", "known_error": "In our test of r²SCAN near 300 K on 7 crystals with such strongly damped phonons, it was typically a factor of 1.4 from the measured value, and mostly too low."}, "notes": ["The conductivity is a mean over directions, for the perfect lattice as it is at 0 K, whether or not that survives to this temperature.", "The force constants were fitted to the forces in 70 randomly displaced supercells, with Born charges found by perturbation theory with r²SCAN.", "The strongest bonds set the cubic forces' share, which says little of a loosely held atom.", "The carriers' medians are weighted by the heat that each mode carries, and that of the free path needn't be the product of the other two. These medians follow whichever modes still carry the heat, so more scattering can raise them.", "Branches are counted from the lowest at each wavevector.", "The phonons' mesh has 175 wavevectors, and a listed mode's share of the heat is that of all its equivalent wavevectors together. The modes nearest Γ also stand for the longer waves that the mesh misses, so their shares, and those of the lowest frequencies, depend on the mesh. The four-phonon rates are sampled at random, so the lifetime and share of a mode that is scattered mostly that way can be far off.", "Tunnelling between branches is in the conductivity, and is left out of the shares of the heat and of the medians.", "The grains' walls are taken to scatter every phonon. The values by axis within one grain have the bulk crystal's tunnelling.", "An element's sites are numbered in the order in which the structure lists them.", "Wavevectors q are in the reciprocal axes of the conventional cell.", "The remaining notes are on the crystal's structure and ground state.", "The gap of a halide in r²SCAN is typically 25 to 35% too narrow, by our tests."], "caution": "Some of these results are doubtful; see the notes after them.", "structure": {"cell": {"a": 6.527, "b": 9.502, "c": 9.199, "beta": 127.25}, "sites": [["Ba", "4e", 0.0892, 0.181, 0.3618], ["Zr", "4e", 0.3802, 0.5362, 0.6355], ["F", "4e", 0.0485, 0.0316, 0.8855], ["F", "4e", 0.1803, 0.719, 0.5302], ["F", "4e", 0.228, 0.04, 0.6777], ["F", "4e", 0.3371, 0.1551, 0.2106], ["F", "4e", 0.426, 0.6041, 0.8595], ["F", "4e", 0.483, 0.6234, 0.4707]], "relaxed_in": "r²SCAN", "starting_structure": "a measured one from the Crystallography Open Database"}, "values": {"conductivity_W_per_m_K": 1.0, "conductivity_by_axis_W_per_m_K": {"a": 1.2, "b": 0.85, "c": 1.2}, "principal_conductivities_W_per_m_K": [0.85, 1.1, 1.2], "isotopically_pure_conductivity_W_per_m_K": 1.0, "conductivity_in_100_nm_grains_W_per_m_K": 0.98, "conductivity_by_axis_within_one_100_nm_grain_W_per_m_K": {"a": 1.1, "b": 0.78, "c": 1.1}, "frequency_below_which_heat_is_carried_in_100_nm_grains_cm-1": {"50%": 44, "90%": 330}, "percent_of_heat_by_the_lowest_three_branches_in_100_nm_grains": 47, "lattice_thermal_diffusivity_mm2_per_s": 0.42, "isochoric_heat_capacity_MJ_per_m3_K": 2.5, "heat_carriers": {"median_free_path_nm": 4.7, "median_speed_km_per_s": 1.8, "median_lifetime_ps": 2.7, "percent_of_heat_capacity_that_carries_half_the_heat": 1.1}, "frequency_below_which_heat_is_carried_cm-1": {"50%": 43, "90%": 302}, "percent_of_heat_by_frequency_cm-1": {"0 to 50": 59, "50 to 100": 18, "100 to 150": 5, "150 to 200": 3, "200 to 250": 2, "250 to 300": 2, "300 to 350": 2, "350 to 400": 0, "400 to 450": 1, "450 to 500": 3, "over 500": 4}, "percent_of_heat_by_branch": {"1": 17, "2": 23, "3": 12, "4": 11, "5": 4, "6": 2, "7 to 96": 32}, "modes_that_carry_the_most_heat": [{"branch": 3, "at": "q = (0, 1/5, 0)", "equivalent_wavevectors": 2, "frequency_cm-1": 24, "speed_km_per_s": 3.4, "lifetime_ps": 12, "percent_of_heat": 3.5}, {"branch": 2, "at": "q = (0, 1/5, 0)", "equivalent_wavevectors": 2, "frequency_cm-1": 16, "speed_km_per_s": 2.3, "lifetime_ps": 23, "percent_of_heat": 3.3}, {"branch": 2, "at": "q = (0, 0, 1/5)", "equivalent_wavevectors": 2, "frequency_cm-1": 22, "speed_km_per_s": 2.6, "lifetime_ps": 13, "percent_of_heat": 2.9}, {"branch": 2, "at": "q = (0, 1/5, 1/5)", "equivalent_wavevectors": 4, "frequency_cm-1": 27, "speed_km_per_s": 2.4, "lifetime_ps": 8.7, "percent_of_heat": 2.5}, {"branch": 2, "at": "q = (1/7, 1/5, −1/5)", "equivalent_wavevectors": 4, "frequency_cm-1": 21, "speed_km_per_s": 2.1, "lifetime_ps": 9.7, "percent_of_heat": 2.2}, {"branch": 2, "at": "q = (1/7, 0, −1/5)", "equivalent_wavevectors": 2, "frequency_cm-1": 18, "speed_km_per_s": 2.1, "lifetime_ps": 16, "percent_of_heat": 2.1}, {"branch": 4, "at": "q = (1/7, 1/5, −1/5)", "equivalent_wavevectors": 4, "frequency_cm-1": 43, "speed_km_per_s": 3.2, "lifetime_ps": 3.7, "percent_of_heat": 1.9}, {"branch": 4, "at": "q = (1/7, 1/5, 0)", "equivalent_wavevectors": 4, "frequency_cm-1": 43, "speed_km_per_s": 3.0, "lifetime_ps": 3.8, "percent_of_heat": 1.8}], "heat_capacity_weighted_anharmonic_linewidth_percent_of_frequency": 5.2, "cubic_forces_at_classical_thermal_displacements_percent_of_harmonic": 17, "four_phonon_percent_of_heat_carrying_phonons_scattering": 15, "tunnelling_percent_of_conductivity": 39}, "ground_state": {"method": "r²SCAN", "program": "dft", "energy_above_hull_meV_per_atom": 0, "magnetic_order": "none"}, "notes_on_the_results": {"notes": ["The direction of the lowest principal value lies along b.", "The conductivity would be 13% higher without four-phonon scattering, and unchanged in the relaxation-time approximation.", "Our own correction for the longest sound waves, which phono3py's mesh samples poorly, gives 9% of the conductivity.", "Tunnelling isn't calculated again for the mean values without four-phonon scattering, with one isotope of each element and in grains, but is held at 0.40 W/(m K).", "By the fitted force constants, the lowest optical mode at Γ is 33 cm⁻¹, with 46% of its kinetic energy on Ba, 30% on F (14% on F5) and 24% on Zr; and the lowest mode of the waves that double the cell, at q = (0, 1/2, 0), is 28 cm⁻¹, with 44% of its kinetic energy on Ba, 30% on F and 26% on Zr. Under 40 cm⁻¹ the fit can be off by tens of cm⁻¹, and can hide a weak instability.", "At 300 K its phonons are strongly damped. Heat then also shifts their frequencies, which is left out, and can change the value by a third or more.", "A separate calculation of its harmonic spectrum, by frozen waves, found no imaginary mode at its own wavevectors."]}, "run_times": {"this_property": ["Drawing of randomly displaced supercells: 3 s on 4 vCPUs (AMD EPYC).", "r²SCAN single point, 74 runs: from 8 s (96 atoms, 2 k-points) to 51 s (160 atoms, 4 k-points) on 16 vCPUs, summing to 27 min.", "r²SCAN DFPT permittivity and Born charges with their ground state (32 atoms, 24 k-points, further k-points of its own for the field's response): 25 s on 16 vCPUs (AMD EPYC).", "phono3py and FourPhonon, phonon Boltzmann transport with three-phonon scattering and randomly sampled four-phonon processes, after a fit of force constants to given forces (32 atoms, 175 three-phonon q-points): 9.3 min on 16 vCPUs (Intel Xeon).", "Together these used 9.8 vCPU-hours."]}}